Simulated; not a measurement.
{"formula": "Ba2TaVS6", "space_group": "C2/m", "property": "band gap", "method": {"name": "HSE06, without phonons or spin–orbit coupling, but for the values that name the coupling", "program": "dft", "known_error": "In our tests on 44 magnetic insulators of 3d metals, HSE06 missed the measured gap, mostly an edge of absorption, by 0.7 eV on average, and was usually too wide."}, "notes": ["Whether the gap is direct is judged in the zone of the magnetic cell, which is twice as large as the crystal's primitive cell and folds its bands.", "HSE06 can open a false gap in a magnetic chalcogenide, pnictide or intermetallic compound of V, Cr, Fe, Co or Ni that is really a metal, or make a real gap far too wide: in one of our tests three times the measured one.", "That is with the moments along c, and is only an estimate, since a magnet's band edges may be other states in the two methods.", "The remaining notes are on the crystal's structure and ground state.", "r²SCAN can choose the wrong magnetic order, or give one to a crystal that really has none."], "caution": "The crystal's structure or ground state is in some doubt; see the notes after the results.", "values": {"band_gap_eV": 1.31, "gap_type": "indirect, but nearly direct", "least_direct_gap_eV": 1.32, "band_gap_with_spin_orbit_eV": 1.31}, "structure": {"cell": {"a": 11.902, "b": 6.807, "c": 12.315, "beta": 112}, "sites": [["Ba", "4i", 0.1282, 0, 0.3698], ["Ba", "4i", 0.2869, 0, 0.8753], ["Ta", "2a", 0, 0, 0], ["Ta", "2d", 0, 0.5, 0.5], ["V", "4i", 0.425, 0, 0.2448], ["S", "4i", 0.2186, 0, 0.0991], ["S", "4i", 0.3664, 0, 0.6087], ["S", "8j", 0.016, 0.2507, 0.8654], ["S", "8j", 0.1224, 0.2537, 0.6397]], "relaxed_in": "r²SCAN", "starting_structure": "a calculated one from the Alexandria database"}, "ground_state": {"method": "r²SCAN", "program": "dft", "energy_above_hull_meV_per_atom": 25, "band_gap_eV": 0.21, "band_gap_with_spin_orbit_eV": 0.2, "magnetic_order": "antiferromagnetic", "kind_of_order_is_decided_in_this_method": false}, "notes_on_the_results": {"notes": ["Spin–orbit coupling doesn't change the gap in r²SCAN on this structure, and so is taken not to change HSE06's.", "The coupling changes the ground state's gap by at most a third, and on average narrows its direct gaps by under a third of the least one, so the bands are taken not to be inverted by it.", "The remaining notes are on the crystal's structure and ground state.", "The crystal's relaxation began in space group R-3m with 20 atoms in the primitive cell, and didn't keep that symmetry.", "The magnetic order is undecided, since the states that were compared may fill their orbitals differently.", "The ground state's band edges weren't searched for again with spin–orbit coupling, so its gap with that may be too wide.", "Calculated moments can open a gap as narrow as this crystal's in one that is really a metal, as r²SCAN's do in TaSe₂, though a real gap may also be wider."]}, "run_times": {"this_property": ["HSE06 single point with band energies (40 atoms, 9 k-points, bands at 6 k-points, spin-polarised): 1.7 min on 32 vCPUs (AMD EPYC)."]}}